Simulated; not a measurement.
{"step": "CH3CH2CH2* → CH3CHCH2* + H*", "face": "CsCl-type RuSi(110)", "about": "Part of a network of reactions for the thermal atomic layer deposition of RuSi on itself. The slab was cut from the crystal at rev-vdW-DF2's lattice (a = 2.931 Å), and is 6.3 Å thick, with its lowest 50% of atoms held and Ru and Si outermost. In rev-vdW-DF2 it had the lowest surface energy of 8 endings of 5 low-index faces that aren't polar, each in its smallest cell, at chemical potentials midway between those of the film's equilibria with its two neighbouring solids. In rev-vdW-DF2's tests of this slab with Cl, CO and an adatom, a finer k-mesh than the energies' moved an energy of adsorption by up to 0.03 eV (1.5%), a wider cell (where the site was the same) by 0.02 eV (1.1%), and more held layers by 0.04 eV (2.2%), where the percentages are of those energies' mean size. The film is taken to be this form of the crystal, though it may grow in another, or be amorphous.", "method": "Plane-wave PAW DFT in our DFT code. rev-vdW-DF2 made the structures and vibrations, from starts that learned potentials proposed, and r²SCAN+rVV10, optB88-vdW and RPBE are single points on those structures. optB88-vdW is close kin to rev-vdW-DF2, so their agreement shows little, and RPBE has no dispersion, so it binds large fragments too weakly. A star marks what is adsorbed. Each fragment is alone in its cell on a clean face, where a film that grows is crowded and rough. Energies are electronic, with no zero-point energy unless they say so. The slab is Ru32Si32, with its lowest 32 atoms held, in a cell of 0.97 nm² by 25 Å, with a dipole correction. Its k-mesh is 2×2 shifted for structures and 3×3 for energies, which are extrapolated from a Gaussian smearing of 0.2 eV. Each energy had a search for lower electronic states. rev-vdW-DF2's also tested for a magnet, and the other methods have spin only where it found one. Wavenumbers are with the slab held still, so by the reduced mass the stretch of a bond to one of its atoms is too low, by up to about half where that atom is much the lighter. Reactants and products are each at their lowest found, and apart, from runs that aren't among those timed here. Atoms count as bonded within 1.22 times the sum of their covalent radii plus 0.1 Å, and hollows of different stacking aren't told apart.", "search": "The learned potential PET-MAD began 18 scans and 40 guesses with the bonds half made, and refined the lowest, which it also tried at 24 other places. Another learned potential climbed from 32 copies of the lowest tops. DFT tried 4 of the lowest paths, and a lower one may exist. Moves between sites and conformers are taken to be faster than the step. One calculator jumped between all these structures, which is the likely cause of any warning on its trajectory's energy.", "known_errors": ["Against 15 barriers of small molecules on Ru, Rh, Ir and NiAl, derived from measurements (three are those of functionals that match molecular beams, one of them RPBE), the mean absolute error was 0.41 eV (46% of the mean size) in rev-vdW-DF2, 0.50 (55%) in r²SCAN+rVV10, 0.35 (39%) in optB88-vdW and 0.16 (18%) in RPBE. On average rev-vdW-DF2 put the 7 from the gas 0.56 eV (77%) too low, the 5 splittings on the surface 0.29 eV (31%) too low and the 3 recombinations 0.28 eV (22%) too high. In rev-vdW-DF2, 29 differences between them of over 0.2 eV (0.87 on average) were 58% off, and 86% had the right sign. So rev-vdW-DF2 missed our pass mark (0.2 eV and 25%, with differences under 50% off and 85% right in sign). RPBE met it. Trends between faces are barely tested. No measured case had a halogen, a precursor or a large ligand, or was on Mo or a silicide.", "A random 162 steps were searched again on PET-MAD alone, about three times as hard and from another seed. In rev-vdW-DF2 its top was over 0.1 eV lower (about 14% of a typical barrier) in 24, and that much higher in 11. Only 10 of the lower ones were converged saddles that lead to the products, and those were at most 0.5 eV lower.", "As a test of the program alone, VASP made r²SCAN+rVV10 single points on the same structures for 1099 steps of smaller fragments without spin. Its barriers differed from our DFT code's by a mean 0.004 eV (0.6% of their mean size), and by at most 0.03."], "outcome": "The top is a saddle that was converged on DFT's forces, with a negative curvature along its mode. DFT relaxations from its two sides gave the structures before and after it. Those could stop at 0.05 eV/Å, so either may be a shelf and no true minimum.", "top_above_the_reactants_eV": {"rev-vdW-DF2": 0.73, "r²SCAN+rVV10": 0.76, "optB88-vdW": 0.82, "RPBE": 0.83, "range": "0.10 eV, 13% of their mean size (0.09 eV without RPBE)"}, "reaction_energy_eV": {"rev-vdW-DF2": -0.06, "r²SCAN+rVV10": -0.05, "optB88-vdW": 0.0, "RPBE": 0.07, "range": "0.13 eV, of values near zero (0.06 eV without RPBE)", "signs": "differ, but only by RPBE's"}, "rates": {"about": "By transition-state theory, at kT/h over the highest in free energy of the top and the two sides, with no tunnelling, diffusion or count of equivalent paths. Where two fragments meet, a constant is per site, and is to be multiplied by both coverages. The adsorbate's atoms vibrate harmonically on a rigid slab, with imaginary modes and those under 50 cm⁻¹ raised to that, which understates the entropy of what is loosely bound.", "°C": [200, 300, 400], "forward": {"rev-vdW-DF2_zero_point_change_to_the_top_eV": -0.12, "rev-vdW-DF2_prefactor_over_the_top_at_300_°C_per_s": "8.5e+12", "log10_rate_constant_per_s": {"rev-vdW-DF2": [6.4, 7.6, 8.4], "r²SCAN+rVV10": [6.1, 7.3, 8.2], "optB88-vdW": [5.4, 6.8, 7.8], "RPBE": [5.3, 6.7, 7.7], "range": [1.1, 0.9, 0.7], "range_without_RPBE": [1.0, 0.8, 0.6]}}, "backward": {"rev-vdW-DF2_zero_point_change_to_the_top_eV": -0.01, "rev-vdW-DF2_prefactor_over_the_top_at_300_°C_per_s": "5.1e+12", "log10_rate_constant_per_s": {"rev-vdW-DF2": [4.5, 5.9, 6.9], "r²SCAN+rVV10": [4.2, 5.7, 6.7], "optB88-vdW": [4.1, 5.6, 6.7], "RPBE": [4.7, 6.1, 7.1], "range": [0.6, 0.5, 0.4], "range_without_RPBE": [0.4, 0.3, 0.2]}}}, "in_rev-vdW-DF2": {"apart": {"CH3CH2CH2*": "C to 1 Ru", "CH3CHCH2*": "C to 1 Ru (×2)", "H*": "H to 1 Ru"}, "along_the_path": {"before": {"eV_against_the_top_on_the_structures_mesh": -0.17, "parting_C4–H6_Å": 1.2, "bonded": "C to 1 Ru (×2); H to 1 Ru"}, "top": {"eV_against_the_top_on_the_structures_mesh": 0.0, "parting_C4–H6_Å": 1.57, "bonded": "C to 1 Ru (×2); H to 1 Ru"}, "after": {"eV_against_the_top_on_the_structures_mesh": -0.16, "parting_C4–H6_Å": 2.18, "bonded": "C to 1 Ru (×2); H to 2 Ru and 1 Si"}}, "at_the_top": {"bonds_to_the_slab_Å": {"C1–Ru(s)": [2.24], "C4–Ru(s)": [2.35], "H6–Ru(s)": [1.72]}, "own_bonds_Å": {"C1–C4": 1.43, "C4–C7": 1.51}, "bader_charge_e": -0.11, "bader_charges_e": {"C1": -0.14, "C4": -0.07, "C7": 0.03}, "work_function_eV": {"clean": 5.14, "with_it": 4.28}, "d_band_centre_of_the_bonded_atoms_when_clean_eV": -1.33, "largest_move_of_a_slab_atom_Å": 0.34, "wavenumbers_cm-1": "691i 51 93 115 206 239 331 384 424 515 776 885 938 967 999 1077 1165 1197 1344 1365 1419 1430 1449 1604 2933 2990 2994 2997 3016 3080", "structure_Å": "C1 0.00 0.00 2.22; H2 -0.97 0.47 2.41; H3 0.86 0.64 2.43; C4 0.14 -1.39 2.48; H5 -0.78 -1.91 2.78; H6 0.09 -2.29 1.19; C7 1.39 -1.93 3.14; H8 1.57 -2.99 2.91; H9 1.26 -1.85 4.24; H10 2.28 -1.36 2.85; Ru(s) 0.12 -0.91 0.18"}}, "run_times": ["a search for a fragment's poses with the learned potential PET-MAD (74 atoms): 334 s on 16 vCPUs (AMD EPYC).", "a search for a step's saddles with the learned potential PET-MAD (74 atoms): 830 s on 16 vCPUs (AMD EPYC).", "rev-vdW-DF2 search for a saddle and its ends in our DFT code, with the learned potential PET-MAD choosing the steps, 2 runs (74 atoms): 201 to 445 s each on 16 vCPUs (AMD EPYC).", "rev-vdW-DF2 relaxation of a slab in our DFT code (64 atoms): 22 s on 16 vCPUs (AMD EPYC).", "rev-vdW-DF2 single point on a slab in our DFT code, with a search for lower electronic states, 3 runs (64 to 74 atoms): 13 to 184 s each on 16 vCPUs (AMD EPYC).", "r²SCAN+rVV10 single point on a slab in our DFT code, with a search for lower electronic states, 2 runs (64 to 74 atoms): 79 to 125 s each on 16 vCPUs (AMD EPYC).", "optB88-vdW single point on a slab in our DFT code, with a search for lower electronic states, 2 runs (64 to 74 atoms): 22 to 31 s each on 16 vCPUs (AMD EPYC).", "RPBE single point on a slab in our DFT code, with a search for lower electronic states, 2 runs (64 to 74 atoms): 19 to 31 s each on 16 vCPUs (AMD EPYC).", "searches for saddles and their ends with a learned potential, and not DFT (74 atoms): 15 s on one shared H100.", "rev-vdW-DF2 force constants of an adsorbate by finite differences in our DFT code, 2 runs (74 atoms): 372 to 438 s each on 16 vCPUs (AMD EPYC)."]}